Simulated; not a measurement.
{"formula": "NiPd12Pt3", "space_group": "P4/mmm", "property": "Bader charges", "method": {"name": "r²SCAN, with Bader's analysis of the density", "program": "our DFT code", "known_error": "In our tests on over 100 crystals, our DFT code's and VASP's mean charges of an element differed by 0.01 e in the median, and by about 0.3 e at most, in perchlorates, where our DFT code's match a calculation with all the electrons."}, "notes": ["Sites are numbered by element in the order of the structure's list, and are given only where an element's atoms differ by 0.05 e or more.", "A Bader charge is not an oxidation state: in a salt it's usually smaller, and in an alloy it also counts how the atoms share the space.", "Our own script averages the atoms' charges, and gives any maximum of the density on a bond between two like atoms of a non-metal or metalloid to those atoms.", "Electrons between the atoms, as in an electride, count as an atom's unless the density has a maximum there.", "The values leave out spin–orbit coupling.", "The remaining notes are on the crystal's structure and ground state.", "r²SCAN can give a metal moments that are too large, or that the real one lacks, and can choose the wrong order."], "structure": {"cell": {"a": 3.892, "c": 15.61}, "sites": [["Ni", "1a", 0, 0, 0], ["Pd", "1c", 0.5, 0.5, 0], ["Pd", "1d", 0.5, 0.5, 0.5], ["Pd", "2h", 0.5, 0.5, 0.2459], ["Pd", "4i", 0, 0.5, 0.1192], ["Pd", "4i", 0, 0.5, 0.3734], ["Pt", "1b", 0, 0, 0.5], ["Pt", "2g", 0, 0, 0.2472]], "relaxed_in": "r²SCAN", "starting_structure": "a calculated one from the Alexandria database"}, "values": {"mean_charges_e": {"Ni": 0.38, "Pd": 0.03, "Pt": -0.23}, "charges_of_unlike_sites_e": {"Pd1": -0.08, "Pd2": 0.08, "Pd3": 0.06, "Pd4": -0.03, "Pd5": 0.08}, "mean_basin_volumes_Å3": {"Ni": 11.2, "Pd": 14.6, "Pt": 16.9}}, "ground_state": {"method": "r²SCAN", "program": "our DFT code", "energy_above_hull_meV_per_atom": 28, "magnetic_order": "ferromagnetic"}, "run_times": {"this_property": ["Our DFT code, r²SCAN single point with Bader charges (16 atoms, 1,152 k-points, spin-polarised): 5.9 min on 16 vCPUs (Intel Xeon)."]}}